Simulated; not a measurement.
{"formula": "CsHIF7", "space_group": "P-1", "property": "refractive index and optical absorption", "method": {"name": "r²SCAN with spin–orbit coupling, by independent particles, with the shift that would give HSE06's gap without the coupling, and without excitons, local fields or phonons", "program": "dft", "known_error": "In our tests it missed 15 measured gaps of compounds of Tl, Pb or Bi by 0.4 eV on average, mostly too low, and eight refractive indices were 4% too high."}, "notes": ["Each transition is smeared by 0.1 eV, which limits how well an onset is placed.", "The onsets rest on HSE06's gap, which is too narrow in such halides, and leave out excitons, which lower a real edge and so take back part of that error. In our tests on five, that gap lay from 1.5 eV under the measured edge of absorption to 0.3 above it.", "The remaining notes are on the crystal's structure and ground state.", "The gap of a halide in r²SCAN is typically 25 to 35% too narrow, by our tests.", "With spin–orbit coupling a gap in r²SCAN is usually too narrow, so it needn't be nearer the real one than the gap without."], "values": {"refractive_index_at_long_wavelengths": 1.55, "electronic_permittivity": 2.41, "refractive_index_at_589_nm": 1.57, "refractive_index_at_589_nm_by_polarisation": {"at 58° from c": 1.53, "at 34° from a": 1.57, "at 21° from b": 1.61}, "birefringence_at_long_wavelengths": 0.075, "birefringence_at_589_nm": 0.079, "abbe_number": 44, "onset_of_direct_absorption_at_1_per_μm_eV": 6.09, "onset_above_band_gap_eV": 0.01, "onset_of_direct_absorption_at_10_per_μm_eV": 6.09, "direct_absorption_at_589_nm_per_μm": 0, "efficiency_of_an_ideal_solar_cell_0.5_μm_thick_by_direct_absorption_percent": 0.0}, "structure": {"cell": {"a": 5.324, "b": 8.197, "c": 8.442, "alpha": 108.7, "beta": 106.31, "gamma": 92.14}, "sites": [["Cs", "2i", 0.1556, 0.3307, 0.2264], ["H", "2i", 0.1883, 0.7147, 0.5559], ["I", "2i", 0.3041, 0.1471, 0.7315], ["F", "2i", 0.0583, 0.8469, 0.5317], ["F", "2i", 0.115, 0.3307, 0.8327], ["F", "2i", 0.2264, 0.0367, 0.8886], ["F", "2i", 0.2716, 0.6165, 0.5852], ["F", "2i", 0.41, 0.9895, 0.2913], ["F", "2i", 0.4346, 0.7263, 0.0569], ["F", "2i", 0.4722, 0.3068, 0.6554]], "relaxed_in": "r²SCAN", "starting_structure": "a measured one from the Crystallography Open Database"}, "ground_state": {"method": "r²SCAN", "program": "dft", "energy_above_hull_meV_per_atom": 0, "magnetic_order": "none"}, "notes_on_the_results": {"notes": ["Every transition is moved up by 1.05 eV, which without the coupling would make the least direct gap 6.45 eV, as in HSE06. The coupling narrows r²SCAN's least direct gap by 0.36 eV, to 5.04 eV, which the shift makes 6.09 eV. It narrows r²SCAN's band gap by 0.37 eV, and the same change turns the 6.44 eV in HSE06 into 6.08 eV.", "All polarisations reach 1 per μm together, at 6.09 eV.", "Up to 13 eV, the mean ε₂, smoothed, has 5 peaks, of which the lowest in energy and the most prominent are 2.3 at 6.3 eV, 2.9 at 7.5 eV, 2.3 at 9.6 eV and 1.8 at 10.5 eV.", "Without the coupling, by the same functional and shift, absorption would reach 1 per μm at 6.45 eV, which is 0.01 eV above its band gap of 6.44 eV; the spread between polarisations would be 0.13 eV; the index at 589 nm would be 1.57; the Abbe number would be 45.0; a film's efficiency would be 0.0%."]}, "run_times": {"this_property": ["r²SCAN single point (20 atoms, 36 k-points): 18 s on 4 vCPUs (AMD EPYC).", "HSE06 single point with band energies (20 atoms, 16 k-points, bands at 4 k-points): 22 s on 16 vCPUs (AMD EPYC).", "r²SCAN+SOC single point with band energies (20 atoms, 36 k-points, with a search for the band edges over many further k-points): 42 s on 16 vCPUs (AMD EPYC).", "r²SCAN+SOC single point with independent-particle optics (20 atoms, 72 k-points, 576-point k-mesh for the optics, 136 empty bands): 34 min on 32 vCPUs (AMD EPYC).", "r²SCAN single point with independent-particle optics, 2 runs (20 atoms, 68 empty bands): 3.0 min (72 k-points, 576-point k-mesh for the optics) and 6.5 min (60 k-points) on 16 vCPUs (AMD EPYC).", "Together these used 21 vCPU-hours."]}}